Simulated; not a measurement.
{"series": "Loss of Cl from CCl3Z as a radical, in the gas", "what_changes": "the ligand Z, which stays", "about": "These values are gathered from the members' own records, and the series may have further members that aren't given here. A pair of members is compared in the methods that have both. The methods disagree on it if two put it in opposite orders, each by more than any stated margin, and it's otherwise too close to tell if one is within that margin. Signs are counted likewise. A percentage is null where the mean size is within the margin. Agreement between methods doesn't show that they're right.", "quantities": [{"quantity": "the reaction's enthalpy at 298 K, in kJ/mol", "methods_and_checks": ["Single points, in Gaussian bases, on PBE0-D3(BJ) structures, with shared vibrational and spin–orbit terms. CCSD(T) is in a triple-zeta basis, with MP2's correction to quadruple zeta. A member may never have been made. The check that follows covers only the members that are marked as within it. On 36 measured main-group bond enthalpies (nearly all to H, halogens or alkyls, and none of them to Ga or In), ωB97M-V is off by a mean of 10 kJ/mol (3.1%), and passes the marks that were set beforehand."], "members": [{"member": "CHCl3 (Z = H)", "note": "It's within the check.", "ωB97M-V": 311.2, "PBE0-D3(BJ)": 300.5, "r²SCAN-D4": 291.9, "ωB97M(2)": 310.5, "CCSD(T)": 305.0}, {"member": "CFCl3 (Z = F)", "note": "It's within the check.", "ωB97M-V": 317.2, "PBE0-D3(BJ)": 302.5, "r²SCAN-D4": 296.8, "ωB97M(2)": 314.9, "CCSD(T)": 309.3}, {"member": "CCl4 (Z = Cl)", "note": "It's within the check.", "ωB97M-V": 286.8, "PBE0-D3(BJ)": 271.6, "r²SCAN-D4": 264.8, "ωB97M(2)": 286.4, "CCSD(T)": 281.4}], "agreement": {"margin": 4.0, "all methods": {"on_each_member's_sign": {"agree": 3, "disagree": 0}, "on_each_pair's_order": {"agree": 2, "disagree": 0, "too_close_to_tell": 1}}, "PBE0-D3(BJ) against ωB97M-V": {"on_each_member's_sign": {"agree": 3, "disagree": 0}, "on_each_pair's_order": {"agree": 2, "disagree": 0, "too_close_to_tell": 1}, "mean_difference": -13.5, "mean_absolute_difference_as_percent_of_the_mean_size": 4.4, "mean_absolute_difference_in_changes_between_members_as_percent_of_their_mean_size": 14.8}, "r²SCAN-D4 against ωB97M-V": {"on_each_member's_sign": {"agree": 3, "disagree": 0}, "on_each_pair's_order": {"agree": 3, "disagree": 0}, "mean_difference": -20.6, "mean_absolute_difference_as_percent_of_the_mean_size": 6.7, "mean_absolute_difference_in_changes_between_members_as_percent_of_their_mean_size": 8.9}, "ωB97M(2) against ωB97M-V": {"on_each_member's_sign": {"agree": 3, "disagree": 0}, "on_each_pair's_order": {"agree": 3, "disagree": 0}, "mean_difference": -1.13, "mean_absolute_difference_as_percent_of_the_mean_size": 0.4, "mean_absolute_difference_in_changes_between_members_as_percent_of_their_mean_size": 6.2}, "CCSD(T) against ωB97M-V": {"on_each_member's_sign": {"agree": 3, "disagree": 0}, "on_each_pair's_order": {"agree": 3, "disagree": 0}, "mean_difference": -6.5, "mean_absolute_difference_as_percent_of_the_mean_size": 2.1, "mean_absolute_difference_in_changes_between_members_as_percent_of_their_mean_size": 8.2}}}, {"quantity": "the length of the bond that breaks, in Å", "methods_and_checks": ["Relaxed in PBE0-D3(BJ), in the DFT code. On 33 measured gas-phase bond lengths, PBE0-D3(BJ) is off by a mean of 0.009 Å (0.5%), and passes the marks that were set beforehand."], "members": [{"member": "CHCl3 (Z = H)", "PBE0-D3(BJ)": 1.759}, {"member": "CFCl3 (Z = F)", "PBE0-D3(BJ)": 1.76}, {"member": "CCl4 (Z = Cl)", "PBE0-D3(BJ)": 1.763}]}]}